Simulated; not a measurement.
{"material": "amorphous Y₇₉Al₁₆La₅ oxide", "nominal_atomic_percent": {"Al": 6.4, "La": 2.0, "O": 60.0, "Y": 31.6}, "how_its_cells_were_made": "The learned potential PET-MAD-S 1.6 cooled 6 melts of about 100 atoms (starting temperature 3400 to 4100 K) at 74 to 240 K/ps, with its pressure corrected to DFT's, to 45% of their starting temperature, and then to 300 K in a few ps. VASP, in r²SCAN+rVV10 without spin, then relaxed each glass's atoms and volume at 0 K. Springs kept the hot anions from pairing. So fast a quench leaves more disorder than a real glass has, and the composition may really crystallise or unmix.", "cell": "Number 1 of 6. One cell's values scatter about the glass's.", "atoms_in_the_cell": {"Al": 6, "La": 2, "O": 60, "Y": 32}, "structure": {"method": "A learned potential's quench, last relaxed in r²SCAN+rVV10 by our DFT code.", "cubic_cell_side_angstrom": 11.25, "positions_angstrom": {"Al": [[7.22, 5.54, 9.27], [0.65, 5.62, 4.14], [4.68, 0.05, 3.39], [10.3, 2.01, 0.61], [3.75, 7.15, 2.65], [2.21, 7.32, 0.04]], "La": [[5.9, 10.72, 8.7], [0.62, 10.46, 0.04]], "O": [[6.14, 1.18, 6.73], [6.25, 9.69, 10.88], [4.87, 1.54, 9.55], [11.19, 7.66, 7.75], [11.09, 0.98, 4.39], [3.8, 7.5, 10.56], [10.51, 2.36, 7.06], [8.75, 9.43, 4.48], [10.41, 1.13, 10.34], [7.68, 0.75, 9.6], [8.77, 6.73, 5.93], [4.58, 3.73, 5.95], [7.6, 3.87, 8.9], [0.75, 10.88, 8.62], [3.73, 5.49, 2.18], [9.76, 6.74, 0.08], [3.87, 11.06, 1.88], [3.46, 7.82, 4.25], [6.0, 4.31, 3.27], [3.71, 10.86, 7.33], [3.24, 10.95, 4.47], [10.99, 4.67, 5.38], [6.16, 1.38, 1.0], [0.33, 4.97, 2.53], [5.07, 1.69, 3.85], [0.51, 1.67, 1.48], [1.14, 8.29, 10.27], [0.06, 4.69, 8.39], [8.3, 1.18, 4.18], [3.54, 7.95, 7.19], [5.89, 5.79, 8.05], [9.62, 10.67, 6.7], [7.95, 9.12, 8.73], [0.22, 7.33, 4.28], [2.32, 5.28, 4.81], [2.93, 5.16, 7.77], [8.64, 6.39, 8.7], [2.96, 2.67, 2.02], [6.29, 9.51, 6.69], [10.6, 3.67, 0.06], [2.05, 2.4, 10.4], [6.03, 6.98, 5.27], [8.85, 3.92, 3.34], [1.96, 1.98, 7.4], [6.68, 6.42, 10.66], [3.05, 10.71, 10.66], [8.18, 9.61, 1.83], [5.88, 10.21, 4.05], [2.29, 2.46, 4.79], [1.77, 5.69, 10.83], [9.0, 1.3, 1.55], [2.48, 8.02, 1.66], [7.8, 6.47, 2.49], [5.28, 7.78, 2.02], [7.57, 3.92, 0.87], [8.05, 3.87, 5.98], [9.66, 9.84, 10.82], [1.02, 9.58, 5.87], [0.52, 10.3, 2.48], [4.93, 4.08, 10.93]], "Y": [[5.92, 5.49, 1.3], [7.1, 8.46, 3.25], [1.72, 8.87, 8.01], [9.68, 10.93, 3.09], [3.92, 1.46, 5.92], [8.17, 8.13, 10.77], [6.37, 3.28, 7.12], [3.99, 5.55, 9.57], [4.04, 6.11, 6.12], [0.38, 0.45, 6.47], [9.79, 2.73, 4.88], [10.28, 8.41, 5.88], [4.36, 9.33, 5.72], [9.56, 5.01, 7.16], [11.07, 6.49, 9.66], [9.43, 5.12, 1.52], [7.56, 11.01, 5.63], [1.59, 3.97, 6.52], [7.17, 7.58, 7.2], [1.59, 8.92, 3.79], [7.52, 5.43, 4.41], [3.96, 1.56, 0.45], [1.49, 3.92, 0.94], [7.17, 2.49, 2.71], [4.38, 9.28, 0.53], [6.68, 2.71, 10.5], [9.45, 10.82, 8.89], [3.86, 3.79, 3.69], [2.81, 0.82, 8.97], [7.72, 11.14, 0.42], [0.18, 2.69, 9.18], [1.71, 1.09, 3.16]]}}, "density": {"method": "The volume that VASP's r²SCAN+rVV10 gave after the learned potential's quench.", "known_error": "It was 4% from the measured density (root mean square) in 45 oxide glasses and dense films.", "g_per_cm3": 4.95}, "thermal_conductivity": {"method": "Calculated by the harmonic theory of Allen and Feldman, in r²SCAN+rVV10 without spin, by our plane-wave PAW DFT code. That relaxed the cell's atoms again at its volume, to 0.003 eV/Å, and found its force constants by perturbation theory, at 500 eV and Γ. They were interpolated to 4×4×4 wavevectors, with the long-ranged forces of the Born charges. A mode's diffusivity sums its couplings to the others by the heat flux, and we gave that sum's delta function a Gaussian's standard deviation of 1 meV, which is four spacings of the lower half of the modes. The modes have Bose–Einstein statistics, and the structure is frozen at every temperature. Anharmonicity, the long free paths of sound waves, any electrons' heat and a film's interfaces are left out.", "known_error": "It usually reads low, and it failed its check on films. For about 55 bulk oxide glasses at room temperature, it gave a median 0.8 of the measured value, and 0.65 to 1.1 for eight in ten. About a quarter of those were measured as diffusivities, which we multiplied by our own heat capacities. For 19 oxide and nitride films the median was 0.8 too, but that range was 0.5 to 1.6, and it predicted the changes between one laboratory's films no better than assuming none. In–Zn and In–Ga–Zn oxides read 0.45 to 0.75, and no oxide of Hf or Zr could be checked. Other temperatures are nearly unchecked, and the cold values can be much lower still, as Si₃N₄'s was at 100 K.", "cautions": ["Some of these results are doubtful; see the notes after them."], "at_300_k_w_per_m_k": 0.879, "along_x_y_and_z_at_300_k_w_per_m_k": [0.824, 0.89, 0.921], "by_temperature_w_per_m_k": {"100 K": 0.474, "150 K": 0.645, "200 K": 0.756, "250 K": 0.83, "300 K": 0.879, "400 K": 0.936, "500 K": 0.967, "600 K": 0.985}, "notes_on_the_results": {"cautions": ["In this cell, some interpolated modes away from Γ are imaginary, and are left out."]}}, "dielectric_response": {"method": "Perturbation theory in r²SCAN+rVV10 by our DFT code, on a shifted 2×2×2 mesh, with the ions' part from the harmonic modes at Γ. One soft mode can dominate that part in a cell.", "known_error": "These weren't themselves checked against measurements. In 356 oxide cells both constants were a median 2% above those of a method in VASP, whose static constant erred by about 25% against measured oxides. That one was 1.6 to 1.8 times too high for five of nine films with much La or Zr, and only 0.4 to 0.6 of the four highest measured constants, those of Nb₂O₅, SrTa₂O₆, LaLuO₃ and a bismuth borate.", "electronic_dielectric_constant": 3.78, "static_dielectric_constant": 17.8, "mean_born_charges_e": {"Al": 2.61, "La": 4.04, "O": -2.36, "Y": 3.68}}, "notes_on_the_results": {"remarks": ["1 of the 6 melts showed Bragg peaks at first, and ended amorphous only when cooled again, faster."]}, "run_times": ["r²SCAN+rVV10 relaxation, perturbation theory with a field and Allen–Feldman sums in our DFT code (100 atoms): 523 s on 16 vCPUs (AMD EPYC)."]}